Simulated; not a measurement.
{"formula": "Rb8Au5Br", "space_group": "I-4", "property": "electric field gradients and quadrupole couplings", "method": {"name": "r²SCAN", "program": "dft", "known_error": "These runs use's own PAW data, which differ from the ground state's."}, "notes": ["The gradients are for atoms at rest. Vzz is the tensor's principal value of largest size. A coupling is the size of eQVzz/h, for the isotope's tabulated quadrupole moment Q (Stone, IAEA, INDC(NDS)-0833, 2021). A site's number counts its element's sites in the structure's order.", "Spin–orbit coupling is left out, which can move the gradients at and beside Au. In our tests it moved some heavy elements' by next to nothing, and Bi's in Bi₂Se₃ by over half."], "caution": "Some of these results are doubtful; see the notes after them.", "values": {"sites": {"Rb1": {"Vzz_1e21_V_per_m2": -1.59, "asymmetry": 0.39, "isotope": "87Rb", "quadrupole_coupling_size_MHz": 5.15, "highest_NQR_line_MHz": 2.64}, "Rb2": {"Vzz_1e21_V_per_m2": -1.69, "asymmetry": 0.23, "isotope": "87Rb", "quadrupole_coupling_size_MHz": 5.45, "highest_NQR_line_MHz": 2.75}, "Au1": {"Vzz_1e21_V_per_m2": 1.36, "asymmetry": 0.0, "Vzz_axis": "along c", "isotope": "197Au", "quadrupole_coupling_size_MHz": 18.0, "highest_NQR_line_MHz": 8.98}, "Au2": {"Vzz_1e21_V_per_m2": 3.51, "asymmetry": 0.16, "Vzz_axis": "at 54° to its shortest bond (to Rb)", "isotope": "197Au", "quadrupole_coupling_size_MHz": 46.4, "highest_NQR_line_MHz": 23.3}, "Br": {"Vzz_1e21_V_per_m2": 1.2, "asymmetry": 0.0, "isotope": "79Br", "quadrupole_coupling_size_MHz": 8.96, "highest_NQR_line_MHz": 4.48}}}, "structure": {"cell": {"a": 10.363, "c": 10.33}, "sites": [["Rb", "8g", 0.0735, 0.1753, 0.2987], ["Rb", "8g", 0.0753, 0.3248, 0.9475], ["Au", "2a", 0, 0, 0], ["Au", "8g", 0.127, 0.2499, 0.622], ["Br", "2c", 0, 0.5, 0.25]], "relaxed_in": "r²SCAN", "starting_structure": "a calculated one from the Alexandria database"}, "ground_state": {"method": "r²SCAN", "program": "dft", "energy_above_hull_meV_per_atom": 36, "magnetic_order": "none"}, "notes_on_the_results": {"notes": ["By Löwdin's projections in the DFT code, Au1's d orbitals hold 9.95 electrons, and dxy + dx²−y² − (dxz + dyz)/2 − dz² is 0.00, with z along the axis of Vzz; Au2's d orbitals hold 9.95 electrons, and dxy + dx²−y² − (dxz + dyz)/2 − dz² is 0.00, with z along the axis of Vzz. These counts move charge from anions to cations, so they compare only between sites with like neighbours, and to about 0.03 electron. A positive imbalance makes Vzz more positive, but uneven p orbitals, which aren't counted, often outweigh it.", "The gradient at Au1 and Au2 is less sure than the known error says. Those of linear gold(I) were 11 to 38% too small, and those of square-planar gold(III) up to 1.9 mm/s off, most of all where the measured one is near zero.", "At Rb1, Rb2 and Br, a coarser mesh of k-points may change the gradient by up to a quarter, or by 0.04 × 10²¹ V/m² where it is small.", "The remaining notes are on the crystal's structure and ground state.", "The ground state's Fermi level lies about 0.2 eV above a gap of about 2.9 eV, with 2 electrons between them for every 14 atoms."]}, "run_times": {"this_property": ["r²SCAN single point with electric field gradients (14 atoms, 7×7×7 k-mesh): 2.2 min on 4 vCPUs (Intel Xeon).", "r²SCAN single point with electric field gradients on a coarser k-mesh as a check (14 atoms, 192 k-points): 45 s on 4 vCPUs (Intel Xeon).", "r²SCAN single point (14 atoms, 192 k-points): 33 s on 16 vCPUs (Intel Xeon).", "Together these used 21 vCPU-minutes."]}}